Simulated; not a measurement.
{"formula": "Ca4Ag3Au", "space_group": "Pmm2", "property": "orbital make-up of the electronic states", "method": {"name": "r²SCAN, with Löwdin's projections of the states", "program": "our DFT code", "known_error": "In our tests on 61 crystals, our DFT code and VASP agreed within 0.05 eV on a centre and 1 point on a share nine times in ten, but another choice of orbitals often changes a share by 10 to 60% of itself, and typically moves a centre by 0.1 eV, or by 0.3 for an early metal's d and 0.7 for a metal's p."}, "notes": ["Our DFT code projects the states on free atoms' orbitals, made orthogonal by Löwdin's method, and our own script averages over energy, so counts and shares are approximate.", "A shell's centre is the mean energy of the middle 80% of its filled states, over all its element's atoms, and its marks are the means around their 10% and 90% points. Its count includes its share of the bonds, so a formally empty shell has one too.", "Energies are from the Fermi level, and states are counted down to −12 eV. A shell may have gaps between its marks, so its centre is a mean and needn't be a level. Weight in a distant band can pull a mark far out, and the centre too.", "Densities of states are of both spins, and are converged to about 5%, except beside narrow peaks and in dips. Those at the Fermi level are averaged over about 0.1 eV, so beside a steep edge they take in its tail.", "The empty d shell of Ca is projected on for the shares, and not for the counts.", "The d shell of Ca is wide enough to take in part of the neighbours' states, so its weight at the Fermi level can be too high.", "These states are calculated without spin–orbit coupling, which would split Au 5d."], "caution": "Some of these results are doubtful; see the notes after them.", "structure": {"cell": {"a": 4.062, "b": 4.627, "c": 11.209}, "sites": [["Ca", "1a", 0, 0, 0], ["Ca", "1b", 0, 0.5, 0.2754], ["Ca", "1c", 0.5, 0, 0.4979], ["Ca", "1d", 0.5, 0.5, 0.7862], ["Ag", "1a", 0, 0, 0.7137], ["Ag", "1b", 0, 0.5, 0.5666], ["Ag", "1c", 0.5, 0, 0.2149], ["Au", "1d", 0.5, 0.5, 0.0626]], "relaxed_in": "r²SCAN", "starting_structure": "a calculated one from the Open Quantum Materials Database"}, "values": {"filled_shells": {"Ag 4d": {"electrons_per_atom": 9.9, "centre_eV": -5.17, "lower_mark_eV": -5.7, "upper_mark_eV": -4.4}, "Au 5d": {"electrons_per_atom": 9.9, "centre_eV": -4.75, "lower_mark_eV": -5.6, "upper_mark_eV": -4.1}}, "states_at_the_fermi_level_per_eV_per_atom": 0.62, "mean_states_per_eV_per_atom_in_ranges_from_the_fermi_level": {"−1.5 to 0 eV": 0.33, "−0.3 to 0 eV": 0.49, "0 to 0.3 eV": 0.58, "0 to 1.5 eV": 0.72}, "shares_at_the_fermi_level_percent": {"Ca 3d": 46, "Ag 4d": 2, "Au 5d": 1, "the rest": 51}, "states_at_the_fermi_level_per_eV_per_atom_of_its_element": {"Ca 3d": 0.57, "Ag 4d": 0.029, "Au 5d": 0.042}}, "ground_state": {"method": "r²SCAN", "program": "our DFT code", "energy_above_hull_meV_per_atom": 1, "magnetic_order": "none"}, "notes_on_the_results": {"notes": ["Within 1.5 eV of the Fermi level the density of states, per eV and atom and averaged over about 0.1 eV, is highest (0.95) at +0.75 eV. Within 1.5 eV of the Fermi level it is lowest (0.15) at −1.25 eV.", "The rest of the states lies in shells that aren't named, such as most elements' outer s, or in no orbital, as between the atoms. At the Fermi level it is so large that the named shells are a poor description. Most metals' empty p shells aren't projected on, so their neighbours' counts and shares take in part of that weight."]}, "run_times": {"this_property": ["Our DFT code, r²SCAN single point with density of states, 2 runs (8 atoms, 288 k-points, 1,344-point k-mesh for the density of states): 41 to 43 s each on 16 vCPUs (AMD EPYC).", "Of these, the runs added for the analysis of the shells (methods run: r²SCAN) used 11 vCPU-minutes.", "Of these, the runs added for the analysis of the Fermi level (methods run: r²SCAN) used 11 vCPU-minutes.", "A calculation may also rest on runs that weren't added for it."]}}